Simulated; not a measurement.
{"formula": "K2MgNp2S6", "space_group": "C2/m", "property": "electric field gradients and quadrupole couplings", "method": {"name": "r²SCAN+rVV10", "program": "dft", "known_error": "In our tests on 74 crystals, none a known magnet or with a U, 83 quadrupole couplings lay typically 10% from the measured ones, but small ones can be far off, and in four salts with nearly degenerate d orbitals Fe's Mössbauer splittings were mostly 1.6 to 3 times too large."}, "notes": ["The gradients are for atoms at rest. Vzz is the tensor's principal value of largest size. A coupling is the size of eQVzz/h, for the isotope's tabulated quadrupole moment Q (Stone, IAEA, INDC(NDS)-0833, 2021). A site's number counts its element's sites in the structure's order.", "Spin–orbit coupling is left out, which can move the gradients at and beside Np. In our tests it moved some heavy elements' by next to nothing, and Bi's in Bi₂Se₃ by over half.", "The gradients are those of the magnetic state, whose order, uneven filling of the orbitals or slight distortion can give a site a gradient or an asymmetry that the structure's symmetry forbids. Where it makes a site's atoms differ, the largest is given. An NQR line leaves out the hyperfine field of that order, which would split it.", "The remaining notes are on the crystal's structure and ground state.", "A partly filled 5f shell has several states in r²SCAN, and a calculation can end in one that is up to 0.1 eV per atom above the lowest, with another gap and another ranking of the magnetic orders.", "The ground state's moments on neptunium are the spins alone, without the orbital moments that spin–orbit coupling brings. The real moments on neptunium, and their order, may be quite different, or they may vanish.", "r²SCAN puts the filled 5f levels of neptunium too high and the empty ones too low, so the real gap may be much wider than r²SCAN's.", "With spin–orbit coupling a gap in r²SCAN+rVV10 is usually too narrow, so it needn't be nearer the real one than the gap without.", "r²SCAN+rVV10 can choose the wrong magnetic order, or give one to a crystal that really has none."], "structure": {"cell": {"a": 6.825, "b": 11.831, "c": 7.709, "beta": 106.79}, "sites": [["K", "4g", 0, 0.1643, 0], ["Mg", "2c", 0, 0, 0.5], ["Np", "4h", 0, 0.334, 0.5], ["S", "4i", 0.2623, 0, 0.3065], ["S", "8j", 0.23, 0.1673, 0.6963]], "relaxed_in": "r²SCAN+rVV10", "starting_structure": "a calculated one from the Alexandria database"}, "values": {"sites": {"K": {"Vzz_1e21_V_per_m2": -1.83, "asymmetry": 0.09, "isotope": "39K", "quadrupole_coupling_size_MHz": 2.66, "highest_NQR_line_MHz": 1.33}, "Mg": {"Vzz_1e21_V_per_m2": -0.5, "asymmetry": 0.39, "Vzz_axis": "towards a neighbouring S", "isotope": "25Mg", "quadrupole_coupling_size_MHz": 2.38, "highest_NQR_line_MHz": 0.696}, "Np": {"Vzz_1e21_V_per_m2": null}, "S1": {"Vzz_1e21_V_per_m2": 0.91, "asymmetry": 0.18, "isotope": "33S", "quadrupole_coupling_size_MHz": 1.53, "highest_NQR_line_MHz": 0.771}, "S2": {"Vzz_1e21_V_per_m2": 1.09, "asymmetry": 0.19, "isotope": "33S", "quadrupole_coupling_size_MHz": 1.83, "highest_NQR_line_MHz": 0.92}}}, "ground_state": {"method": "r²SCAN+rVV10", "program": "dft", "energy_above_hull_meV_per_atom": 30, "magnetic_order": "antiferromagnetic"}, "notes_on_the_results": {"notes": ["In 10²¹ V/m², Vzz comes out as +17.3 (asymmetry 0.07) at Np. That isn't given as a value, since the f shell may be partly filled, and this calculation can't be relied on for which of its orbitals are filled."]}, "run_times": {"this_property": ["r²SCAN+rVV10 single point with electric field gradients (22 atoms, 90 k-points, spin-polarised): 5.2 min on 16 vCPUs (AMD EPYC)."]}}